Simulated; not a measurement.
{"step": "Ni(CH3NC(CH3)NCH2)(Me-amd)* → Ni(Me-amd)* + CH3NC(CH3)NCH2*", "abbreviations": {"Me-amd": "N,N'-dimethylacetamidinate, C4H9N2"}, "face": "Ni(111)", "about": "Part of a network of reactions for the thermal atomic layer deposition of Ni on itself. The slab was cut from the crystal at rev-vdW-DF2's lattice (a = 3.497 Å), and is 6.1 Å thick, with its lowest 50% of atoms held. It's a magnet in rev-vdW-DF2, with up to 0.7 μB on an atom, and the learned potentials that proposed its structures take no spin. In rev-vdW-DF2's tests of this slab with Cl, CO and an adatom, a finer k-mesh than the energies' moved an energy of adsorption by up to 0.01 eV (0.8%), a wider cell (where the site was the same) by 0.007 eV (0.4%), and more held layers by 0.01 eV (0.6%), where the percentages are of those energies' mean size. r²SCAN+rVV10 makes the clean slab a stronger magnet than rev-vdW-DF2 does (0.81 μB an atom against 0.65), and can stand apart on it: counted from CH₄ and H₂, it puts a C atom 0.48 eV higher, against at most 0.13 on the pure metals without spin.", "method": "Plane-wave PAW DFT in our DFT code. rev-vdW-DF2 made the structures and vibrations, from starts that learned potentials proposed, and r²SCAN+rVV10, optB88-vdW and RPBE are single points on those structures. optB88-vdW is close kin to rev-vdW-DF2, so their agreement shows little, and RPBE has no dispersion, so it binds large fragments too weakly. A star marks what is adsorbed. Each fragment is alone in its cell on a clean face, where a film that grows is crowded and rough. Energies are electronic, with no zero-point energy unless they say so. The slab is Ni100, with its lowest 50 atoms held, in a cell of 1.32 nm² by 25 Å, with a dipole correction. Its k-mesh is 2×2 shifted for structures and 2×2 shifted for energies, which are extrapolated from a Gaussian smearing of 0.2 eV. Each energy had a search for lower electronic states. rev-vdW-DF2's also tested for a magnet, and the other methods have spin only where it found one. Wavenumbers are with the slab held still, so by the reduced mass the stretch of a bond to one of its atoms is too low, by up to about half where that atom is much the lighter. Reactants and products are each at their lowest found, and apart, from runs that aren't among those timed here. Atoms count as bonded within 1.22 times the sum of their covalent radii plus 0.1 Å, and hollows of different stacking aren't told apart.", "search": "The learned potential PET-MAD began 32 scans, and refined the lowest. Another learned potential climbed from 32 copies of the lowest tops. DFT tried 3 of the lowest paths, and a lower one may exist. Moves between sites and conformers are taken to be faster than the step. One calculator jumped between all these structures, which is the likely cause of any warning on its trajectory's energy.", "known_errors": ["Against 15 barriers of small molecules on Ru, Rh, Ir and NiAl, derived from measurements (three are those of functionals that match molecular beams, one of them RPBE), the mean absolute error was 0.41 eV (46% of the mean size) in rev-vdW-DF2, 0.50 (55%) in r²SCAN+rVV10, 0.35 (39%) in optB88-vdW and 0.16 (18%) in RPBE. On average rev-vdW-DF2 put the 7 from the gas 0.56 eV (77%) too low, the 5 splittings on the surface 0.29 eV (31%) too low and the 3 recombinations 0.28 eV (22%) too high. In rev-vdW-DF2, 29 differences between them of over 0.2 eV (0.87 on average) were 58% off, and 86% had the right sign. So rev-vdW-DF2 missed our pass mark (0.2 eV and 25%, with differences under 50% off and 85% right in sign). RPBE met it. Trends between faces are barely tested. No measured case had a halogen, a precursor or a large ligand, or was on Mo or a silicide.", "In all 26 whole reactions that were checked against tabulated enthalpies (of metal halides, carbonyls and RuO₄), all four methods put the way from the gaseous precursor to the film too far uphill, by a mean 1.6 to 1.9 eV a molecule (47% to 57% of the mean size). Their spread doesn't show this error, and how it's shared among the steps is unknown.", "A random 162 steps were searched again on PET-MAD alone, about three times as hard and from another seed. In rev-vdW-DF2 its top was over 0.1 eV lower (about 14% of a typical barrier) in 24, and that much higher in 11. Only 10 of the lower ones were converged saddles that lead to the products, and those were at most 0.5 eV lower.", "As a test of the program alone, VASP made r²SCAN+rVV10 single points on the same structures for 1099 steps of smaller fragments without spin. Its barriers differed from our DFT code's by a mean 0.004 eV (0.6% of their mean size), and by at most 0.03."], "outcome": "The top is a saddle that was converged on DFT's forces, with a negative curvature along its mode. DFT relaxations from its two sides gave the structures before and after it. Those could stop at 0.05 eV/Å, so either may be a shelf and no true minimum. It's the highest point of a path of several stages, not all of which DFT followed.", "top_above_the_reactants_eV": {"rev-vdW-DF2": 0.99, "r²SCAN+rVV10": 0.76, "optB88-vdW": 0.97, "RPBE": 0.55, "range": "0.44 eV, 54% of their mean size (0.23 eV without RPBE)"}, "reaction_energy_eV": {"rev-vdW-DF2": 0.31, "r²SCAN+rVV10": 0.08, "optB88-vdW": 0.18, "RPBE": -0.65, "range": "0.96 eV, 315% of their mean size (0.23 eV without RPBE)", "signs": "differ, but only by RPBE's"}, "rates": {"about": "By transition-state theory, at kT/h over the highest in free energy of the top and the two sides, with no tunnelling, diffusion or count of equivalent paths. Where two fragments meet, a constant is per site, and is to be multiplied by both coverages. The adsorbate's atoms vibrate harmonically on a rigid slab, with imaginary modes and those under 50 cm⁻¹ raised to that, which understates the entropy of what is loosely bound.", "°C": [200, 300, 400], "forward": {"rev-vdW-DF2_zero_point_change_to_the_top_eV": -0.06, "rev-vdW-DF2_prefactor_over_the_top_at_300_°C_per_s": "4.4e+14", "log10_rate_constant_per_s": {"rev-vdW-DF2": [4.6, 6.4, 7.7], "r²SCAN+rVV10": [7.0, 8.5, 9.5], "optB88-vdW": [4.9, 6.7, 7.9], "RPBE": [9.3, 10.3, 11.1], "range": [4.7, 3.9, 3.4], "range_without_RPBE": [2.4, 2.1, 1.8]}}, "backward": {"rev-vdW-DF2_zero_point_change_to_the_top_eV": -0.06, "rev-vdW-DF2_prefactor_over_the_top_at_300_°C_per_s": "5.1e+11", "log10_rate_constant_per_s": {"rev-vdW-DF2": [5.0, 6.2, 7.0], "r²SCAN+rVV10": [5.0, 6.2, 7.0], "optB88-vdW": [3.9, 5.3, 6.3], "RPBE": [-0.5, 1.6, 3.1], "range": [5.5, 4.6, 3.9], "range_without_RPBE": [1.1, 0.9, 0.7]}}}, "in_rev-vdW-DF2": {"apart": {"Ni(CH3NC(CH3)NCH2)(Me-amd)*": "Ni to 2 Ni; C to 1 Ni (×3); N to 1 Ni (×4)", "Ni(Me-amd)*": "Ni to 4 Ni; N to 1 Ni (×2)", "CH3NC(CH3)NCH2*": "C to 1 Ni; N to 2 Ni; N to 1 Ni"}, "along_the_path": {"before": {"eV_against_the_top_on_the_structures_mesh": -0.28, "parting_Ni1–N5_Å": 1.95, "bonded": "Ni to 3 Ni; C to 1 Ni (×2); N to 1 Ni (×3); N to 2 Ni"}, "top": {"eV_against_the_top_on_the_structures_mesh": 0.0, "parting_Ni1–N5_Å": 2.63, "bonded": "Ni to 3 Ni; C to 1 Ni (×2); N to 2 Ni (×2); N to 1 Ni (×2)"}, "after": {"eV_against_the_top_on_the_structures_mesh": -0.03, "parting_Ni1–N5_Å": 3.11, "bonded": "Ni to 3 Ni; C to 1 Ni (×2); N to 2 Ni (×2); N to 1 Ni (×2)"}}, "at_the_top": {"bonds_to_the_slab_Å": {"Ni1–Ni(s)": [2.27, 2.42, 2.48], "C2–Ni(s)": [1.97], "N5–Ni(s)": [1.96, 2.19], "C6–Ni(s)": [2.02], "N11–Ni(s)": [1.93, 2.0], "N20–Ni(s)": [2.03], "N26–Ni(s)": [2.01]}, "own_bonds_Å": {"C2–N5": 1.44, "N5–C6": 1.4, "C6–C7": 1.51, "C6–N11": 1.41, "N11–C12": 1.47, "Ni1–N20": 2.11, "C16–N20": 1.47, "Ni1–C21": 2.16, "N20–C21": 1.36, "C21–C22": 1.5, "Ni1–N26": 2.02, "C21–N26": 1.36, "N26–C27": 1.47}, "bader_charge_e": -0.77, "bader_charges_e": {"Ni1": 0.4, "C2": 0.19, "N5": -1.02, "C6": 0.64, "C7": 0.02, "N11": -1.0, "C12": 0.31, "C16": 0.31, "N20": -1.04, "C21": 0.83, "C22": 0.02, "N26": -1.06, "C27": 0.31}, "work_function_eV": {"clean": 5.34, "with_it": 3.48}, "d_band_centre_of_the_bonded_atoms_when_clean_eV": -1.46, "moment_of_the_cell_μB": {"clean": 64.57, "with_it": 63.43}, "largest_move_of_a_slab_atom_Å": 0.22, "wavenumbers_cm-1": "77i 60 83 88 99 103 119 131 133 151 162 188 194 195 211 212 217 238 239 266 290 306 322 329 338 376 377 451 480 490 517 518 569 579 598 742 762 885 918 921 992 993 1012 1012 1069 1073 1081 1082 1091 1095 1119 1123 1123 1207 1251 1326 1340 1343 1361 1383 1394 1399 1400 1409 1410 1412 1416 1424 1426 1427 1443 1446 1448 2881 2887 2890 2911 2945 2948 2954 2954 2963 2967 2971 2976 3001 3006 3032 3044 3069", "structure_Å": "Ni1 0.00 0.00 1.86; C2 -3.42 0.62 1.95; H3 -4.21 1.13 2.52; H4 -3.18 -0.36 2.37; N5 -2.23 1.38 1.70; C6 -2.23 2.76 1.94; C7 -3.11 3.34 3.02; H8 -4.17 3.09 2.86; H9 -2.81 2.98 4.01; H10 -3.04 4.44 2.99; N11 -1.03 3.45 1.62; C12 -0.28 4.00 2.75; H13 0.65 4.46 2.37; H14 -0.85 4.77 3.30; H15 0.00 3.19 3.45; C16 2.92 -0.60 2.90; H17 3.41 0.18 2.29; H18 2.61 -0.15 3.86; H19 3.66 -1.40 3.07; N20 1.77 -1.12 2.14; C21 0.79 -1.76 2.83; C22 0.98 -2.31 4.22; H23 0.29 -1.86 4.95; H24 0.77 -3.40 4.20; H25 2.01 -2.17 4.57; N26 -0.36 -1.97 2.14; C27 -1.47 -2.62 2.85; H28 -1.26 -3.70 2.98; H29 -1.65 -2.17 3.84; H30 -2.38 -2.54 2.24; Ni(s) -0.38 -1.75 0.14; Ni(s) -1.54 0.53 0.08; Ni(s) 0.99 0.55 -0.11; Ni(s) -4.07 0.43 0.11; Ni(s) -2.90 2.63 0.03; Ni(s) -0.21 2.65 0.07; Ni(s) -1.55 4.71 0.15; Ni(s) 2.14 -1.62 0.21"}}, "notes": ["Whatever has over nine atoms other than H is in a wider cell than the rest. Each energy is taken against its own cell's clean slab."], "run_times": ["a search for a fragment's poses with the learned potential PET-MAD (130 atoms): 1,550 s on 16 vCPUs (AMD EPYC).", "a search for a step's saddles with the learned potential PET-MAD (130 atoms): 3,979 s on 16 vCPUs (Intel Xeon).", "rev-vdW-DF2 search for a saddle and its ends in our DFT code, with the learned potential PET-MAD choosing the steps (130 atoms): 2,238 s on 16 vCPUs (AMD EPYC).", "rev-vdW-DF2 relaxation of a slab in our DFT code (100 atoms): 535 s on 16 vCPUs (Intel Xeon).", "rev-vdW-DF2 single point on a slab in our DFT code, with a search for lower electronic states, 3 runs (100 to 130 atoms): 339 to 1,031 s each on 16 vCPUs (AMD EPYC, Intel Xeon).", "r²SCAN+rVV10 single point on a slab in our DFT code, with a search for lower electronic states, 2 runs (100 to 130 atoms): 722 to 732 s each on 16 vCPUs (Intel Xeon).", "optB88-vdW single point on a slab in our DFT code, with a search for lower electronic states, 2 runs (100 to 130 atoms): 526 to 797 s each on 16 vCPUs (Intel Xeon).", "RPBE single point on a slab in our DFT code, with a search for lower electronic states, 2 runs (100 to 130 atoms): 389 to 744 s each on 16 vCPUs (Intel Xeon).", "searches for saddles and their ends with a learned potential, and not DFT (130 atoms): 39 s on one shared H100.", "rev-vdW-DF2 force constants of an adsorbate by finite differences in our DFT code, 5 runs (130 atoms): 1,893 to 5,688 s each on 16 vCPUs (AMD EPYC, Intel Xeon)."]}